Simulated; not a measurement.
{"formula": "La2Rh4Sn3Sb", "space_group": "P-4m2", "property": "relaxed structure and formation energy", "method": {"name": "r²SCAN", "program": "dft", "known_error": "On alloys and other crystals with few anions or none in our tests, it missed measured formation enthalpies by 0.05 eV per atom and volumes by 1.5% on average. Its competing phases and elements may have used any of our builds. Put on one zero, their energies agreed within 0.13 meV per atom in nine of ten, but about one magnetic run in fifty ended in another state."}, "notes": ["A learned potential took the relaxation's first steps, and DFT finished it. No distortion of lower symmetry was looked for, except any that an order of spins or orbitals brings, so the crystal may be unstable against one.", "The values with spin–orbit coupling rest on a further run, with no atom moved. All the others leave it out.", "The hull is built from a list of measured and predicted phases of these elements, in the same method. Most of those were relaxed by a learned potential and then loosely by DFT, which in a few left the potential's cell as it was.", "In our tests the cohesive energies of 22 transition metals missed by 0.4 eV per atom on average, and a compound carries its elements' errors in proportion.", "The states at the Fermi level are averaged over about 0.1 eV.", "A label such as Rh1 counts that element's sites, in the structure's order.", "Our list of phases has no other structure of this formula, so none was compared.", "r²SCAN puts grey tin, the reference for Sn, about 0.1 eV per atom too far below white tin, the metal (against the real difference in Mehl et al., arXiv:2010.07168). So a metal's formation energy can be about 0.1 eV too high for each Sn atom, as our fit to measured intermetallics also finds, with a wide scatter. That changes its energy above the hull only where elemental Sn is a competing phase."], "structure": {"cell": {"a": 4.553, "c": 10.537}, "sites": [["La", "2g", 0, 0.5, 0.2496], ["Rh", "1a", 0, 0, 0], ["Rh", "1b", 0.5, 0.5, 0], ["Rh", "2g", 0, 0.5, 0.6251], ["Sn", "1c", 0.5, 0.5, 0.5], ["Sn", "2g", 0, 0.5, 0.8724], ["Sb", "1d", 0, 0, 0.5]], "relaxed_in": "r²SCAN", "before_relaxation": {"source": "a calculated one from the Alexandria database", "space_group": "P-4m2", "cell": {"a": 4.546, "c": 10.734}, "sites": [["La", "2g", 0, 0.5, 0.2513], ["Rh", "1a", 0, 0, 0], ["Rh", "1b", 0.5, 0.5, 0], ["Rh", "2g", 0, 0.5, 0.6274], ["Sn", "1c", 0.5, 0.5, 0.5], ["Sn", "2g", 0, 0.5, 0.8712], ["Sb", "1d", 0, 0, 0.5]]}}, "values": {"formation_energy_eV_per_atom": -0.84, "energy_above_hull_meV_per_atom": 22, "cohesive_energy_eV_per_atom": 5.03, "band_gap_eV": 0.0, "states_at_fermi_level_per_eV_per_atom": 0.55, "unenhanced_sommerfeld_coefficient_mJ_per_K2_per_mol_of_atoms": 1.29, "density_g_per_cm3": 8.87, "volume_Å3_per_atom": 21.85, "magnetic_order": "none", "formation_energy_with_spin_orbit_eV_per_atom": -0.837, "band_gap_with_spin_orbit_eV": 0.0, "states_at_fermi_level_with_spin_orbit_per_eV_per_atom": 0.55, "dimensions_of_bonding": 3, "is_polar": false, "nearest_neighbours_Å": {"Rh–Sn": 2.61, "Rh–Sb": 2.63, "La–Sn": 3.47}, "neighbours": {"La": "6 Sn (4 at 3.47 and 2 at 3.48 Å), 8 Rh at 3.48 Å and 2 Sb at 3.48 Å [1 more Sn at 3.97 Å]", "Rh1 and Rh2": "4 Sn at 2.64 Å, 4 Rh at 3.22 Å and 4 La at 3.48 Å", "Rh3": "3 Sn (1 at 2.61 and 2 at 2.63 Å), 2 Sb at 2.63 Å and 4 La at 3.48 Å", "Sn1": "4 Rh at 2.63 Å, 4 Sb at 3.22 Å and 4 La at 3.48 Å [distorted cuboctahedron]", "Sn2": "5 Rh (1 at 2.61 and 4 at 2.64 Å) and 4 La at 3.47 Å [1 more La at 3.97 Å]", "Sb": "4 Rh at 2.63 Å, 4 Sn at 3.22 Å and 4 La at 3.48 Å [distorted cuboctahedron]"}, "lowest_mixture_of_other_formulas": [{"formula": "LaRh2Sn2", "space_group": "P4/nmm", "share_of_atoms": 0.5, "formation_energy_eV_per_atom": -0.813, "structure_is_from": "OQMD"}, {"formula": "LaRh2SnSb", "space_group": "P4/nmm", "share_of_atoms": 0.5, "formation_energy_eV_per_atom": -0.91, "structure_is_from": "OQMD"}], "energy_above_that_mixture_meV_per_atom": 22}, "notes_on_the_results": {"notes": ["The formation energy is relative to double hcp La, fcc Rh, grey Sn and rhombohedral Sb.", "No lower state came from starting with parallel or opposed spins. The first, coarse run had moments, which died in the relaxation."]}, "run_times": {"relaxation_and_ground_state": ["The learned potential PET-MAD, first guess at the structure, which DFT may not use (10 atoms): 13 s on 4 vCPUs (AMD EPYC).", "r²SCAN single point, 8 runs: from 13 s (10 atoms, 144 k-points, light settings) to 66 s (20 atoms, 72 k-points, spin-polarised, light settings) on 4 vCPUs, summing to 3.8 min.", "r²SCAN single point, 2 runs (20 atoms, 72 k-points, spin-polarised, light settings): 23 to 30 s each on 16 vCPUs (AMD EPYC).", "r²SCAN relaxation, 3 runs (10 atoms): from 18 s (384 k-points, 5 steps) to 36 s (192 k-points, spin-polarised, 6 steps) on 16 vCPUs (AMD EPYC), summing to 85 s.", "r²SCAN single point with band energies (10 atoms, 196 k-points, bands at 121 k-points): 14 s on 16 vCPUs (AMD EPYC).", "r²SCAN single point with density of states (10 atoms, 147 k-points, 1,176-point k-mesh for the density of states): 18 s on 16 vCPUs (AMD EPYC).", "r²SCAN+SOC single point with density of states (10 atoms, 147 k-points, 1,176-point k-mesh for the density of states): 51 s on 16 vCPUs (AMD EPYC).", "Together these used 75 vCPU-minutes."]}}